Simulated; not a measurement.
{"formula": "ScMnP", "space_group": "P-62m", "property": "magnetic ground state among collinear orders", "method": {"name": "r²SCAN", "program": "dft", "known_error": "On metals of V to Ni other than oxides and halides in our tests, it told rightly whether a magnet has a net moment or is an antiferromagnet in 82 of 96, made strong magnets' net moments 14% too large on average, and gave moments to 13 of 22 that have no magnetic order. Its competing phases and elements may have used any of our builds. Put on one zero, their energies agreed within 0.13 meV per atom in nine of ten, but about one magnetic run in fifty ended in another state."}, "notes": ["The moments are spins alone, and a site's is that within a sphere whose radius is about 0.4 of its atom's shortest bond.", "Moments that are too large can reverse the polarisation's sign, as they do in iron.", "In our tests r²SCAN made most magnetic metals' net moments too large, a few by over half. A weak moment can be several times too large, and even a large one may not be real.", "r²SCAN's large moments on Mn made several metals' volumes over 5% too large in our tests."], "caution": "Some of these results are doubtful; see the notes after them.", "structure": {"cell": {"a": 6.574, "c": 3.694}, "sites": [["Sc", "3f", 0.4067, 0, 0], ["Mn", "3g", 0.7558, 0, 0.5], ["P", "1a", 0, 0, 0], ["P", "2d", "1/3", "2/3", 0.5]], "relaxed_in": "r²SCAN", "starting_structure": "a calculated one from the Alexandria database"}, "values": {"magnetic_order": "ferromagnetic", "kind_of_order_is_decided_in_this_method": true, "net_moment_μB_per_formula_unit": 2.9, "magnetisation_T": 0.73, "site_moments_μB": {"Sc": -0.27, "Mn": 3.29}, "spin_polarisation_at_fermi_level_percent": -64, "list_of_orders": [{"order": "parallel spins", "energy_meV_per_magnetic_atom": 0}, {"order": "spins opposed in none of the Mn–Mn pairs at 2.78 Å, none at 3.69 Å and 2/3 at 4.39 Å", "energy_meV_per_magnetic_atom": 48}, {"order": "spins opposed in none of the Mn–Mn pairs at 2.78 Å, half at 3.69 Å and none at 4.39 Å", "energy_meV_per_magnetic_atom": 103}, {"order": "spins opposed in none of the Mn–Mn pairs at 2.78 Å, all at 3.69 Å and 2/3 at 4.39 Å", "energy_meV_per_magnetic_atom": 165}]}, "ground_state": {"method": "r²SCAN", "program": "dft", "energy_above_hull_meV_per_atom": 24}, "notes_on_the_results": {"notes": ["By their coarse meshes of k-points, the list's energies can be several meV off.", "The polarisation is averaged over about 0.1 eV, and is negative since it favours the minority spin.", "The opposed moments on Sc are too small to count in the order's name, and over 0.5 μB they would make it ferrimagnetic.", "This is the lowest state found from 15 collinear starts. The list's distances and energies, per Mn, are from rougher runs with fewer k-points, on the structure relaxed from parallel spins. With the two compared states relaxed and with the full k-points, the best other state lies 43 meV per Mn higher. The list leaves out further states, from +170 up."]}}